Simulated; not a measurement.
{"step": "Al(CH3)2ClI* + Cu* → Al(CH3)ClI* + Cu(CH3)*", "face": "θ-CuAl₂(001)", "about": "Part of a network of reactions for the thermal atomic layer deposition of CuAl2 on itself. The slab was cut from the crystal at rev-vdW-DF2's lattice (a = 6.044, c = 4.870 Å), and is 7.1 Å thick, with its lowest 55% of atoms held and Al outermost. In rev-vdW-DF2 it had the lowest surface energy of 29 endings of 9 low-index faces that aren't polar, each in its smallest cell, at chemical potentials midway between those of the film's equilibria with its two neighbouring solids. In rev-vdW-DF2's tests of this slab with Cl, CO and an adatom, a finer k-mesh than the energies' moved an energy of adsorption by up to 0.07 eV (5.8%), a wider cell (where the site was the same) by 0.02 eV (1.8%), and more held layers by 0.10 eV (8.0%), where the percentages are of those energies' mean size. The film is taken to be this form of the crystal, though it may grow in another, or be amorphous.", "method": "Plane-wave PAW DFT in our DFT code. rev-vdW-DF2 made the structures and vibrations, from starts that learned potentials proposed, and r²SCAN+rVV10, optB88-vdW and RPBE are single points on those structures. optB88-vdW is close kin to rev-vdW-DF2, so their agreement shows little, and RPBE has no dispersion, so it binds large fragments too weakly. A star marks what is adsorbed. Each fragment is alone in its cell on a clean face, where a film that grows is crowded and rough. Energies are electronic, with no zero-point energy unless they say so. The slab is Al64Cu24, with its lowest 48 atoms held, in a cell of 1.46 nm² by 27.5 Å, with a dipole correction. Its k-mesh is 3×3 for structures and 3×3 for energies, which are extrapolated from a Gaussian smearing of 0.2 eV. Each energy had a search for lower electronic states. rev-vdW-DF2's also tested for a magnet, and the other methods have spin only where it found one. Wavenumbers are with the slab held still, so by the reduced mass the stretch of a bond to one of its atoms is too low, by up to about half where that atom is much the lighter. Reactants and products are each at their lowest found, and apart, from runs that aren't among those timed here. Atoms count as bonded within 1.22 times the sum of their covalent radii plus 0.1 Å, and hollows of different stacking aren't told apart.", "search": "The learned potential PET-MAD began 36 scans and 80 guesses with the bonds half made, and refined the lowest, which it also tried at 24 other places. Another learned potential climbed from 32 copies of the lowest tops. DFT tried 2 of the lowest paths, and a lower one may exist. Moves between sites and conformers are taken to be faster than the step. One calculator jumped between all these structures, which is the likely cause of any warning on its trajectory's energy.", "known_errors": ["Against 15 barriers of small molecules on Ru, Rh, Ir and NiAl, derived from measurements (three are those of functionals that match molecular beams, one of them RPBE), the mean absolute error was 0.41 eV (46% of the mean size) in rev-vdW-DF2, 0.50 (55%) in r²SCAN+rVV10, 0.35 (39%) in optB88-vdW and 0.16 (18%) in RPBE. On average rev-vdW-DF2 put the 7 from the gas 0.56 eV (77%) too low, the 5 splittings on the surface 0.29 eV (31%) too low and the 3 recombinations 0.28 eV (22%) too high. In rev-vdW-DF2, 29 differences between them of over 0.2 eV (0.87 on average) were 58% off, and 86% had the right sign. So rev-vdW-DF2 missed our pass mark (0.2 eV and 25%, with differences under 50% off and 85% right in sign). RPBE met it. Trends between faces are barely tested. No measured case had a halogen, a precursor or a large ligand, or was on Mo or a silicide.", "In all 26 whole reactions that were checked against tabulated enthalpies (of metal halides, carbonyls and RuO₄), all four methods put the way from the gaseous precursor to the film too far uphill, by a mean 1.6 to 1.9 eV a molecule (47% to 57% of the mean size). Their spread doesn't show this error, and how it's shared among the steps is unknown.", "A random 162 steps were searched again on PET-MAD alone, about three times as hard and from another seed. In rev-vdW-DF2 its top was over 0.1 eV lower (about 14% of a typical barrier) in 24, and that much higher in 11. Only 10 of the lower ones were converged saddles that lead to the products, and those were at most 0.5 eV lower.", "As a test of the program alone, VASP made r²SCAN+rVV10 single points on the same structures for 1099 steps of smaller fragments without spin. Its barriers differed from our DFT code's by a mean 0.004 eV (0.6% of their mean size), and by at most 0.03."], "outcome": "On the lowest proposed path DFT couldn't converge this step's saddle, so the barrier is only an estimate, which may be too high or too low. The top is no stationary point: DFT relaxed it with its reacting coordinates held where PET-MAD's path was highest, and with springs on any other bond within the adsorbate that was about to part. ", "reaction_energy_eV": {"rev-vdW-DF2": -0.13, "r²SCAN+rVV10": 0.04, "optB88-vdW": -0.05, "RPBE": -0.25, "range": "0.29 eV, 247% of their mean size (0.17 eV without RPBE)", "signs": "differ"}, "in_rev-vdW-DF2": {"apart": {"Al(CH3)2ClI*": "Cl to 1 Al; I to 1 Al", "Cu*": "Cu to 4 Al and 2 Cu", "Al(CH3)ClI*": "Al to 1 Al; Cl to 1 Al; I to 1 Al", "Cu(CH3)*": "Cu to 4 Al and 1 Cu"}, "at_the_top": {"bonds_to_the_slab_Å": {"I11–Al(s)": [2.91], "Cu12–Al(s)": [2.41, 2.48, 2.5]}, "own_bonds_Å": {"Al1–C2": 2.02, "Al1–C6": 1.95, "Al1–Cl10": 2.24, "Al1–I11": 2.69, "Al1–Cu12": 2.68, "C2–Cu12": 2.16}, "bader_charge_e": -1.41, "bader_charges_e": {"Al1": 2.26, "C2": -0.74, "C6": -0.7, "Cl10": -0.83, "I11": -0.74, "Cu12": -0.74}, "work_function_eV": {"clean": 4.06, "with_it": 4.09}, "largest_move_of_a_slab_atom_Å": 0.24, "wavenumbers_cm-1": "10 31 38 54 58 75 96 101 107 114 132 137 159 172 201 225 305 352 520 583 628 652 670 696 1187 1227 1357 1393 1402 1407 2826 2925 2930 2992 3001 3016", "structure_Å": "Al1 0.00 0.00 3.89; C2 1.39 1.46 3.71; H3 2.14 1.14 4.45; H4 0.74 2.22 4.17; H5 1.96 2.06 2.96; C6 -0.22 -0.41 5.78; H7 -0.46 0.49 6.37; H8 -1.03 -1.14 5.95; H9 0.71 -0.83 6.18; Cl10 0.44 -1.91 2.80; I11 -2.40 0.89 3.06; Cu12 1.48 0.59 1.73; Al(s) -2.90 0.70 0.20; Al(s) 0.05 1.77 0.06; Al(s) 1.09 -1.24 0.10; Al(s) 3.12 0.67 -0.03"}}, "doubts": ["Some of these results are doubtful; see the notes after them."], "notes_on_the_results": {"doubts": ["Cu* moves distant atoms of the slab by up to 0.63 Å, so its energy may include a change of the face itself.", "The minimum just after the top lies 0.29 eV below the products apart, so the way back from there is that much higher."]}, "run_times": ["a search for a fragment's poses with the learned potential PET-MAD (99 atoms): 742 s on 16 vCPUs (AMD EPYC).", "a search for a step's saddles with the learned potential PET-MAD (100 atoms): 4,465 s on 16 vCPUs (AMD EPYC).", "rev-vdW-DF2 search for a saddle and its ends in our DFT code, with the learned potential PET-MAD choosing the steps (100 atoms): 10,407 s on 16 vCPUs (AMD EPYC).", "rev-vdW-DF2 relaxation of a slab in our DFT code (88 atoms): 45 s on 16 vCPUs (AMD EPYC).", "rev-vdW-DF2 single point on a slab in our DFT code, with a search for lower electronic states, 3 runs (88 to 100 atoms): 40 to 511 s each on 16 vCPUs (AMD EPYC).", "r²SCAN+rVV10 single point on a slab in our DFT code, with a search for lower electronic states, 2 runs (88 to 100 atoms): 124 to 286 s each on 16 vCPUs (AMD EPYC).", "optB88-vdW single point on a slab in our DFT code, with a search for lower electronic states, 2 runs (88 to 100 atoms): 56 to 96 s each on 16 vCPUs (AMD EPYC).", "RPBE single point on a slab in our DFT code, with a search for lower electronic states, 2 runs (88 to 100 atoms): 32 to 84 s each on 16 vCPUs (AMD EPYC).", "searches for saddles and their ends with a learned potential, and not DFT (100 atoms): 42 s on one shared H100.", "rev-vdW-DF2 force constants of an adsorbate by finite differences in our DFT code, 2 runs (100 atoms): 1,363 to 1,597 s each on 16 vCPUs (AMD EPYC)."]}